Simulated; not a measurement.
{"material": "amorphous Ta₀.₈Ti₀.₂O₂.₄ on Si", "family": "amorphous insulators on silicon, germanium and other cubic channels", "design": {"channel": "Si", "host": "Ta", "guest": "Ti", "share": 0.2, "nitrogen": 0}, "what": "one periodic stack of amorphous Ta₀.₈Ti₀.₂O₂.₄ and Si(001), with two interfaces", "formula": "Ta24Ti6O88Si88", "method": "A stack is periodic, with two abrupt interfaces on Si(001), and has no native oxide, interlayer, hydrogen or fixed charge. The insulator has just enough extra anions to take the electrons of the faces' cut bonds. The insulator was melted and quenched between the faces by the learned potential PET-MAD, with every mass set to 25 u, under restraints that keep the channel whole, its back bonds free of anions, the anions apart and the film unpolarised. Then r²SCAN relaxed it for up to about eight steps at one k-point, with the channel's inner planes held, and lined up the two sides by the potentials at their atoms. The insulator's edges are medians over 6 cells of the glass alone, which PET-MAD quenched and r²SCAN relaxed. They are from PBE0 with 1/ε∞ of exact exchange, in one snapshot of PET-MAD's zero-point and 300 K vibrations. The channel's edges are HSE06's at r²SCAN's lattice, with the valence edge raised as spin–orbit coupling raises r²SCAN's. The code is our DFT code, but for the channel's lattice and spin–orbit shift and the glass's ε∞, which are VASP's.", "check_against_measurements": {"summary": "This method failed its check, against internal photoemission from one group on 12 channels and photoemission from seven groups on silicon. Between channels, a change in the insulator's conduction edge over the channel's valence edge was 0.68 eV off (root mean square), where 0.5 was allowed and predicting no change gives 0.70. A change of insulator was 0.69 eV off for electrons, against 0.64, and 0.87 for holes, against 0.92. Without silica, both were about twice as far off as predicting no change. Against internal photoemission, the conduction edges of insulators other than silica lay 0.5 eV too low on silicon, on average, and 0.5 eV too high on germanium. Barriers for holes were 0.7 eV too high on average, and Al₂O₃'s and HfO₂'s on silicon 0.9 to 2.3 eV too high. Nine of the alloy channels weren't compared, SiGe among them. The channel's gap, which the barrier for electrons subtracts, is unchecked, as are the density, the permittivity and the bonds.", "properties": {}}, "caveats": ["The potential feels no long-range field, and it sets where the ions near the interface end up, and so the interface's dipole. Melting eight pairs again in r²SCAN moved their mean barriers by up to 0.7 eV, and the standard errors leave that out.", "A stack has a gap if r²SCAN gives it over 0.3 eV at its one k-point. The others are averaged in, and the mean is unsound if they are the majority.", "By our own rule, a cell is partly crystallised if its cations' strongest Bragg peak is over half a perfect crystal's. Glassy ones have 0.15 to 0.4 of it, and some lie between.", "The hybrid's gaps of these glasses can miss those of real films by about 2 eV either way. Silica's is 9.9 eV against a measured 8.9 (Afanas'ev and Stesmans, 2000)."], "against_photoemission": "This very pair wasn't compared. In the check's Ta₂O₅ on Si, the barrier for holes is 0.53 eV above one group's measured value. This design may miss by another amount.", "this_stack": {"electron_barrier_ev": 0.802, "hole_barrier_ev": 3.516, "r2scan_gap_at_one_k_point_ev": 0.968}, "mean_of_all_stacks": {"electron_barrier_ev": 0.523, "hole_barrier_ev": 3.8, "percent_with_a_gap": 90.0}, "partly_crystallised": false, "strongest_bragg_peak_of_the_cations": 0.244, "mean_atom_of_the_channel_faces": {"bonds_to_insulator_anions": 2.0, "bonds_to_insulator_cations": 0.0, "bonds_along_the_face": 0.0, "share_with_under_four_bonds": 0.0}, "largest_force_left_ev_angstrom": 0.069, "quench_ps": 13.8, "structure_from_learned_potential": {"lattice_angstrom": [[10.88, 0.0, 0.0], [0.0, 10.88, 0.0], [0.0, 0.0, 30.405]], "sites_fractional": [["Si", 0.9728, 0.9907, 0.4516], ["Si", 0.2684, 0.2737, 0.4465], ["Si", 0.9665, 0.4833, 0.4437], ["Si", 0.2585, 0.746, 0.4522], ["Si", 0.4613, 0.9578, 0.4462], ["Si", 0.7652, 0.2671, 0.4503], ["Si", 0.4719, 0.4784, 0.4435], ["Si", 0.7719, 0.7775, 0.4504], ["Si", 0.122, 0.3783, 0.4028], ["Si", 0.3691, 0.1193, 0.4043], ["Si", 0.1196, 0.8719, 0.4089], ["Si", 0.3665, 0.6222, 0.4009], ["Si", 0.6215, 0.3695, 0.4036], ["Si", 0.867, 0.1234, 0.4036], ["Si", 0.6202, 0.8692, 0.4042], ["Si", 0.8649, 0.63, 0.4019], ["Si", 0.998, 0.247, 0.359], ["Si", 0.2424, 0.9956, 0.3598], ["Si", 0.0, 0.7506, 0.3594], ["Si", 0.2448, 0.4984, 0.3566], ["Si", 0.4982, 0.2434, 0.3589], ["Si", 0.7441, 0.9979, 0.3588], ["Si", 0.4986, 0.7453, 0.3581], ["Si", 0.7435, 0.4987, 0.3582], ["Si", 0.125, 0.125, 0.3131], ["Si", 0.375, 0.375, 0.3131], ["Si", 0.125, 0.625, 0.3131], ["Si", 0.375, 0.875, 0.3131], ["Si", 0.625, 0.125, 0.3131], ["Si", 0.875, 0.375, 0.3131], ["Si", 0.625, 0.625, 0.3131], ["Si", 0.875, 0.875, 0.3131], ["Si", 0.0, 0.0, 0.2684], ["Si", 0.25, 0.25, 0.2684], ["Si", 0.0, 0.5, 0.2684], ["Si", 0.25, 0.75, 0.2684], ["Si", 0.5, 0.0, 0.2684], ["Si", 0.75, 0.25, 0.2684], ["Si", 0.5, 0.5, 0.2684], ["Si", 0.75, 0.75, 0.2684], ["Si", 0.125, 0.375, 0.2236], ["Si", 0.375, 0.125, 0.2236], ["Si", 0.125, 0.875, 0.2236], ["Si", 0.375, 0.625, 0.2236], ["Si", 0.625, 0.375, 0.2236], ["Si", 0.875, 0.125, 0.2236], ["Si", 0.625, 0.875, 0.2236], ["Si", 0.875, 0.625, 0.2236], ["Si", 0.0, 0.25, 0.1789], ["Si", 0.25, 0.0, 0.1789], ["Si", 0.0, 0.75, 0.1789], ["Si", 0.25, 0.5, 0.1789], ["Si", 0.5, 0.25, 0.1789], ["Si", 0.75, 0.0, 0.1789], ["Si", 0.5, 0.75, 0.1789], ["Si", 0.75, 0.5, 0.1789], ["Si", 0.125, 0.125, 0.1342], ["Si", 0.375, 0.375, 0.1342], ["Si", 0.125, 0.625, 0.1342], ["Si", 0.375, 0.875, 0.1342], ["Si", 0.625, 0.125, 0.1342], ["Si", 0.875, 0.375, 0.1342], ["Si", 0.625, 0.625, 0.1342], ["Si", 0.875, 0.875, 0.1342], ["Si", 0.0028, 0.9954, 0.09], ["Si", 0.2514, 0.2525, 0.0891], ["Si", 0.9994, 0.499, 0.0896], ["Si", 0.2513, 0.7502, 0.0868], ["Si", 0.4989, 0.0002, 0.0898], ["Si", 0.747, 0.2572, 0.0903], ["Si", 0.4956, 0.5026, 0.0874], ["Si", 0.7574, 0.7469, 0.0915], ["Si", 0.1272, 0.3805, 0.0447], ["Si", 0.3765, 0.1276, 0.0444], ["Si", 0.1247, 0.8754, 0.0413], ["Si", 0.3742, 0.6263, 0.039], ["Si", 0.6238, 0.3796, 0.0428], ["Si", 0.8797, 0.1312, 0.0508], ["Si", 0.6378, 0.8771, 0.0502], ["Si", 0.8771, 0.6241, 0.0444], ["Si", 0.0156, 0.2341, 0.005], ["Si", 0.2275, 0.0307, 0.0008], ["Si", 0.0189, 0.7249, 0.9985], ["Si", 0.2247, 0.5158, 0.9945], ["Si", 0.525, 0.2276, 0.0004], ["Si", 0.7415, 0.0269, 0.0076], ["Si", 0.5338, 0.7424, 0.0049], ["Si", 0.7281, 0.5287, 0.9996], ["Ta", 0.4004, 0.4778, 0.7199], ["O", 0.1011, 0.8933, 0.63], ["O", 0.9151, 0.0385, 0.6659], ["O", 0.1707, 0.6558, 0.6741], ["O", 0.0922, 0.0763, 0.8433], ["O", 0.1069, 0.1268, 0.5817], ["Ta", 0.0664, 0.2099, 0.5312], ["Ta", 0.4394, 0.0266, 0.8203], ["Ta", 0.4921, 0.0545, 0.5498], ["O", 0.3318, 0.8595, 0.622], ["O", 0.459, 0.1659, 0.8541], ["O", 0.9674, 0.9684, 0.7567], ["O", 0.3625, 0.8539, 0.4644], ["O", 0.6478, 0.962, 0.6661], ["O", 0.9855, 0.5909, 0.5795], ["O", 0.7379, 0.2475, 0.9103], ["Ti", 0.2008, 0.7487, 0.6261], ["O", 0.1299, 0.1684, 0.724], ["O", 0.5524, 0.7172, 0.6485], ["O", 0.7243, 0.8241, 0.9064], ["O", 0.9598, 0.7769, 0.6921], ["O", 0.2074, 0.6644, 0.4929], ["O", 0.5582, 0.3746, 0.8677], ["O", 0.2751, 0.9989, 0.9514], ["O", 0.8408, 0.3863, 0.6038], ["O", 0.2184, 0.2269, 0.9037], ["O", 0.6486, 0.2992, 0.7903], ["O", 0.6131, 0.3884, 0.6009], ["Ta", 0.3955, 0.661, 0.8522], ["O", 0.3273, 0.0514, 0.5622], ["O", 0.346, 0.7602, 0.8055], ["Ti", 0.2171, 0.0174, 0.6093], ["O", 0.1226, 0.6241, 0.9846], ["O", 0.5134, 0.8426, 0.9663], ["O", 0.9954, 0.5509, 0.49], ["Ti", 0.563, 0.4555, 0.8135], ["Ta", 0.1913, 0.3971, 0.8887], ["O", 0.7495, 0.1527, 0.6029], ["Ta", 0.563, 0.883, 0.9071], ["O", 0.5384, 0.3707, 0.7196], ["Ti", 0.563, 0.2313, 0.8981], ["O", 0.2046, 0.2175, 0.4898], ["O", 0.7294, 0.6156, 0.5896], ["Ta", 0.6454, 0.5948, 0.5302], ["O", 0.7859, 0.4836, 0.9514], ["Ta", 0.7788, 0.5294, 0.7263], ["O", 0.4172, 0.7643, 0.8981], ["O", 0.5074, 0.6047, 0.569], ["O", 0.0433, 0.9793, 0.9196], ["Ta", 0.2854, 0.0881, 0.722], ["O", 0.7169, 0.2222, 0.4977], ["O", 0.4886, 0.2691, 0.9507], ["Ta", 0.578, 0.206, 0.7358], ["Ta", 0.1565, 0.3056, 0.7669], ["Ta", 0.2994, 0.7977, 0.7463], ["O", 0.634, 0.1251, 0.9967], ["Ta", 0.5026, 0.872, 0.6494], ["O", 0.1892, 0.926, 0.7124], ["Ta", 0.0462, 0.6128, 0.7202], ["O", 0.0276, 0.4262, 0.8983], ["O", 0.6275, 0.634, 0.9868], ["O", 0.1294, 0.3919, 0.5424], ["O", 0.719, 0.1793, 0.704], ["O", 0.8386, 0.3766, 0.7441], ["Ta", 0.8263, 0.2966, 0.8002], ["Ta", 0.9517, 0.0392, 0.8125], ["Ta", 0.017, 0.9287, 0.6958], ["O", 0.8916, 0.6365, 0.7525], ["O", 0.4165, 0.882, 0.7039], ["Ti", 0.8646, 0.5358, 0.6183], ["O", 0.5241, 0.0107, 0.4914], ["O", 0.8037, 0.1306, 0.8205], ["O", 0.3729, 0.3753, 0.4615], ["O", 0.4456, 0.145, 0.7027], ["O", 0.5587, 0.2055, 0.5576], ["O", 0.538, 0.9037, 0.843], ["O", 0.9016, 0.9181, 0.8535], ["O", 0.5566, 0.075, 0.7765], ["O", 0.6592, 0.542, 0.7689], ["O", 0.2491, 0.4456, 0.9483], ["O", 0.7246, 0.4467, 0.5261], ["O", 0.9083, 0.2582, 0.5419], ["O", 0.5328, 0.5537, 0.4838], ["O", 0.9371, 0.5344, 0.6771], ["O", 0.1208, 0.1348, 0.9909], ["O", 0.3062, 0.2031, 0.7724], ["O", 0.5533, 0.6051, 0.8449], ["O", 0.8725, 0.8824, 0.4647], ["Ta", 0.8583, 0.3654, 0.9156], ["O", 0.4286, 0.5023, 0.6583], ["O", 0.4178, 0.4689, 0.7877], ["Ta", 0.1103, 0.5602, 0.5377], ["O", 0.9907, 0.2304, 0.7882], ["O", 0.5477, 0.9388, 0.5892], ["O", 0.3037, 0.9783, 0.8627], ["O", 0.9514, 0.7635, 0.9515], ["O", 0.3773, 0.6508, 0.7287], ["Ta", 0.7312, 0.2882, 0.5599], ["Ta", 0.1928, 0.056, 0.8982], ["O", 0.7037, 0.5385, 0.6697], ["O", 0.2793, 0.5428, 0.8693], ["O", 0.8788, 0.3659, 0.4549], ["Ta", 0.8893, 0.8945, 0.918], ["O", 0.8375, 0.3943, 0.8496], ["O", 0.2626, 0.0937, 0.656], ["O", 0.2136, 0.6532, 0.5793], ["O", 0.8155, 0.9896, 0.9622], ["O", 0.1802, 0.351, 0.8272], ["O", 0.5771, 0.0472, 0.9138], ["O", 0.0822, 0.4668, 0.7519], ["O", 0.0146, 0.0688, 0.4948], ["Ta", 0.5697, 0.5386, 0.6237], ["O", 0.9454, 0.2803, 0.9602], ["Ti", 0.7574, 0.0831, 0.6551], ["O", 0.265, 0.3811, 0.7185], ["O", 0.3233, 0.9723, 0.7729], ["O", 0.1422, 0.7269, 0.7563], ["O", 0.7199, 0.7238, 0.4972]]}, "structure_after_r2scan": {"lattice_angstrom": [[10.88, 0.0, 0.0], [0.0, 10.88, 0.0], [0.0, 0.0, 30.405]], "sites_fractional": [["Si", 0.9765, 0.9908, 0.45], ["Si", 0.272, 0.2746, 0.4454], ["Si", 0.9693, 0.4847, 0.4428], ["Si", 0.2619, 0.7495, 0.4494], ["Si", 0.4645, 0.9599, 0.4443], ["Si", 0.7698, 0.2682, 0.4488], ["Si", 0.4743, 0.4795, 0.4425], ["Si", 0.7752, 0.7793, 0.4488], ["Si", 0.1243, 0.3794, 0.4029], ["Si", 0.3709, 0.1207, 0.4035], ["Si", 0.1217, 0.8735, 0.408], ["Si", 0.3697, 0.6232, 0.4001], ["Si", 0.6243, 0.3709, 0.4037], ["Si", 0.8699, 0.124, 0.4031], ["Si", 0.6227, 0.8702, 0.4034], ["Si", 0.8673, 0.6307, 0.4014], ["Si", 0.9996, 0.2486, 0.3586], ["Si", 0.244, 0.9965, 0.3591], ["Si", 0.0015, 0.7517, 0.3588], ["Si", 0.2465, 0.4992, 0.3563], ["Si", 0.5001, 0.2452, 0.3585], ["Si", 0.7462, 0.9991, 0.3581], ["Si", 0.5004, 0.7464, 0.3573], ["Si", 0.745, 0.4996, 0.3578], ["Si", 0.125, 0.125, 0.3131], ["Si", 0.375, 0.375, 0.3131], ["Si", 0.125, 0.625, 0.3131], ["Si", 0.375, 0.875, 0.3131], ["Si", 0.625, 0.125, 0.3131], ["Si", 0.875, 0.375, 0.3131], ["Si", 0.625, 0.625, 0.3131], ["Si", 0.875, 0.875, 0.3131], ["Si", 0.0, 0.0, 0.2684], ["Si", 0.25, 0.25, 0.2684], ["Si", 0.0, 0.5, 0.2684], ["Si", 0.25, 0.75, 0.2684], ["Si", 0.5, 0.0, 0.2684], ["Si", 0.75, 0.25, 0.2684], ["Si", 0.5, 0.5, 0.2684], ["Si", 0.75, 0.75, 0.2684], ["Si", 0.125, 0.375, 0.2236], ["Si", 0.375, 0.125, 0.2236], ["Si", 0.125, 0.875, 0.2236], ["Si", 0.375, 0.625, 0.2236], ["Si", 0.625, 0.375, 0.2236], ["Si", 0.875, 0.125, 0.2236], ["Si", 0.625, 0.875, 0.2236], ["Si", 0.875, 0.625, 0.2236], ["Si", 0.0, 0.25, 0.1789], ["Si", 0.25, 0.0, 0.1789], ["Si", 0.0, 0.75, 0.1789], ["Si", 0.25, 0.5, 0.1789], ["Si", 0.5, 0.25, 0.1789], ["Si", 0.75, 0.0, 0.1789], ["Si", 0.5, 0.75, 0.1789], ["Si", 0.75, 0.5, 0.1789], ["Si", 0.125, 0.125, 0.1342], ["Si", 0.375, 0.375, 0.1342], ["Si", 0.125, 0.625, 0.1342], ["Si", 0.375, 0.875, 0.1342], ["Si", 0.625, 0.125, 0.1342], ["Si", 0.875, 0.375, 0.1342], ["Si", 0.625, 0.625, 0.1342], ["Si", 0.875, 0.875, 0.1342], ["Si", 0.0032, 0.9951, 0.0898], ["Si", 0.2531, 0.2498, 0.0888], ["Si", 0.9996, 0.4982, 0.0898], ["Si", 0.2521, 0.7488, 0.0867], ["Si", 0.4992, 0.9997, 0.0894], ["Si", 0.7486, 0.2558, 0.0902], ["Si", 0.4967, 0.5025, 0.0875], ["Si", 0.7562, 0.7475, 0.0909], ["Si", 0.128, 0.3786, 0.0453], ["Si", 0.3772, 0.1252, 0.0424], ["Si", 0.1242, 0.8728, 0.041], ["Si", 0.3765, 0.6264, 0.0385], ["Si", 0.6261, 0.3798, 0.0431], ["Si", 0.8799, 0.1297, 0.0499], ["Si", 0.6348, 0.8755, 0.0489], ["Si", 0.8763, 0.6221, 0.0442], ["Si", 0.0189, 0.2327, 0.0052], ["Si", 0.2261, 0.0262, 0.9997], ["Si", 0.0203, 0.7194, 0.9989], ["Si", 0.2264, 0.5138, 0.9962], ["Si", 0.5291, 0.2288, 0.0006], ["Si", 0.7405, 0.0247, 0.0075], ["Si", 0.5341, 0.7414, 0.0022], ["Si", 0.7284, 0.5277, 0.9988], ["Ta", 0.4384, 0.4909, 0.7232], ["O", 0.1185, 0.8891, 0.6255], ["O", 0.9308, 0.0295, 0.6639], ["O", 0.1952, 0.6462, 0.669], ["O", 0.0861, 0.0592, 0.8389], ["O", 0.1176, 0.1271, 0.581], ["Ta", 0.0742, 0.2071, 0.5299], ["Ta", 0.4345, 0.0566, 0.819], ["Ta", 0.5032, 0.0572, 0.5474], ["O", 0.3472, 0.856, 0.6178], ["O", 0.465, 0.189, 0.8559], ["O", 0.9796, 0.945, 0.7525], ["O", 0.3659, 0.8566, 0.4629], ["O", 0.661, 0.9661, 0.6637], ["O", 0.0008, 0.6042, 0.579], ["O", 0.7548, 0.2388, 0.909], ["Ti", 0.2184, 0.7431, 0.6211], ["O", 0.1659, 0.1773, 0.7222], ["O", 0.5654, 0.7232, 0.6483], ["O", 0.7176, 0.8292, 0.9025], ["O", 0.9771, 0.7631, 0.6836], ["O", 0.21, 0.6676, 0.4902], ["O", 0.5917, 0.3827, 0.8702], ["O", 0.266, 0.9917, 0.9491], ["O", 0.8557, 0.396, 0.5992], ["O", 0.2039, 0.225, 0.903], ["O", 0.6724, 0.301, 0.7917], ["O", 0.6285, 0.3902, 0.6022], ["Ta", 0.4107, 0.6519, 0.8483], ["O", 0.3382, 0.0529, 0.5594], ["O", 0.3527, 0.7498, 0.8025], ["Ti", 0.231, 0.0178, 0.6066], ["O", 0.1237, 0.6198, 0.9832], ["O", 0.5088, 0.8366, 0.9622], ["O", 0.9967, 0.555, 0.4891], ["Ti", 0.6012, 0.472, 0.8187], ["Ta", 0.2002, 0.4009, 0.8908], ["O", 0.7634, 0.1618, 0.6051], ["Ta", 0.5569, 0.8895, 0.9036], ["O", 0.5782, 0.3869, 0.722], ["Ti", 0.577, 0.2353, 0.8997], ["O", 0.2125, 0.2157, 0.4893], ["O", 0.7404, 0.6161, 0.5876], ["Ta", 0.6491, 0.5956, 0.5283], ["O", 0.7874, 0.4796, 0.9506], ["Ta", 0.8003, 0.5291, 0.7256], ["O", 0.4171, 0.7708, 0.8902], ["O", 0.5172, 0.6039, 0.57], ["O", 0.0287, 0.9826, 0.9165], ["Ta", 0.3113, 0.084, 0.7193], ["O", 0.7238, 0.2223, 0.4968], ["O", 0.4984, 0.2778, 0.9508], ["Ta", 0.6004, 0.215, 0.7377], ["Ta", 0.1852, 0.3073, 0.769], ["Ta", 0.3148, 0.8001, 0.7441], ["O", 0.6378, 0.1263, 0.9946], ["Ta", 0.5151, 0.8776, 0.6465], ["O", 0.2023, 0.9274, 0.7087], ["Ta", 0.0699, 0.603, 0.714], ["O", 0.0373, 0.4342, 0.8974], ["O", 0.6294, 0.6334, 0.9844], ["O", 0.1317, 0.3932, 0.5394], ["O", 0.7391, 0.1758, 0.7062], ["O", 0.8559, 0.375, 0.7425], ["Ta", 0.8532, 0.2908, 0.7984], ["Ta", 0.9531, 0.9973, 0.8107], ["Ta", 0.0324, 0.9152, 0.6913], ["O", 0.9203, 0.6321, 0.7489], ["O", 0.4262, 0.9048, 0.7004], ["Ti", 0.8788, 0.5422, 0.6164], ["O", 0.5312, 0.013, 0.489], ["O", 0.8304, 0.1183, 0.8119], ["O", 0.3755, 0.3767, 0.4607], ["O", 0.4623, 0.1668, 0.7036], ["O", 0.571, 0.2068, 0.5578], ["O", 0.532, 0.9284, 0.8408], ["O", 0.9039, 0.8819, 0.8517], ["O", 0.5659, 0.0863, 0.7769], ["O", 0.6932, 0.5525, 0.7719], ["O", 0.2556, 0.4402, 0.9505], ["O", 0.7268, 0.4464, 0.5245], ["O", 0.9149, 0.2544, 0.541], ["O", 0.5333, 0.5547, 0.4836], ["O", 0.9583, 0.5215, 0.6741], ["O", 0.1208, 0.1316, 0.9897], ["O", 0.329, 0.1863, 0.7778], ["O", 0.5794, 0.6159, 0.8504], ["O", 0.8757, 0.8836, 0.4639], ["Ta", 0.8668, 0.3648, 0.9152], ["O", 0.4513, 0.5032, 0.6609], ["O", 0.4527, 0.4972, 0.7933], ["Ta", 0.1168, 0.5618, 0.5349], ["O", 0.0213, 0.2528, 0.7866], ["O", 0.56, 0.9414, 0.5868], ["O", 0.3034, 0.9979, 0.8607], ["O", 0.9508, 0.7558, 0.9513], ["O", 0.4119, 0.6659, 0.7257], ["Ta", 0.7414, 0.2896, 0.5582], ["Ta", 0.1841, 0.0558, 0.8976], ["O", 0.7263, 0.5487, 0.6685], ["O", 0.2942, 0.5436, 0.8721], ["O", 0.8828, 0.3671, 0.4549], ["Ta", 0.8845, 0.8835, 0.9183], ["O", 0.855, 0.3866, 0.8485], ["O", 0.2879, 0.0898, 0.6529], ["O", 0.2337, 0.6479, 0.5749], ["O", 0.812, 0.9783, 0.9625], ["O", 0.2115, 0.3566, 0.828], ["O", 0.5742, 0.0534, 0.914], ["O", 0.112, 0.4624, 0.7465], ["O", 0.0214, 0.0674, 0.4936], ["Ta", 0.5874, 0.5416, 0.6236], ["O", 0.9562, 0.283, 0.9592], ["Ti", 0.774, 0.0849, 0.6556], ["O", 0.3127, 0.3854, 0.7284], ["O", 0.336, 0.9667, 0.7711], ["O", 0.1596, 0.726, 0.7497], ["O", 0.7233, 0.7247, 0.4958]]}, "definitions": "The barrier for holes is the channel's valence edge less the insulator's, and that for electrons is the insulator's conduction edge less the channel's. By our own rule, the glass's valence edge passes over one filled level for every 20 anions, which in oxides usually puts it 0.2 to 0.7 eV under the highest, and with nitrogen can put it further. Its conduction edge passes over up to as many empty levels that are spread over fewer than ten atoms.", "run_times": ["r²SCAN and HSE06 on the channel's crystal in our DFT code (8 atoms): 26 s on 16 vCPUs (Intel Xeon).", "melt, quench and vibrations of the glass with PET-MAD, 6 runs (102 atoms): 1,696 to 1,771 s each on 4 vCPUs (AMD EPYC).", "r²SCAN relaxation of the glass in our DFT code, 6 runs (102 atoms): 335 to 1,285 s each on 16 vCPUs (AMD EPYC, Intel Xeon).", "levels of the glass in our DFT code, once with HSE06 and twice with dielectric-dependent PBE0, 6 runs (102 atoms): 290 to 463 s each on 16 vCPUs (AMD EPYC, Intel Xeon).", "melt and quench of the insulator on the channel with PET-MAD, 10 runs (206 atoms): 514 to 910 s each on 16 vCPUs (AMD EPYC, Intel Xeon).", "r²SCAN relaxation of the stack in our DFT code, 10 runs (206 atoms): 145 to 740 s each on 16 vCPUs (AMD EPYC, Intel Xeon)."]}